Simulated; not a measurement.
{"formula": "AuAsO3", "space_group": "C2/m", "property": "orbital make-up of the electronic states", "method": {"name": "r²SCAN, with Löwdin's projections of the states", "program": "our DFT code", "known_error": "In our tests on 61 crystals, our DFT code and VASP agreed within 0.05 eV on a centre and 1 point on a share nine times in ten, but another choice of orbitals often changes a share by 10 to 60% of itself, and typically moves a centre by 0.1 eV, or by 0.3 for an early metal's d and 0.7 for a metal's p."}, "notes": ["Our DFT code projects the states on free atoms' orbitals, made orthogonal by Löwdin's method, and our own script averages over energy, so counts and shares are approximate.", "A shell's centre is the mean energy of the middle 80% of its filled states, over all its element's atoms, and its marks are the means around their 10% and 90% points. Its count includes its share of the bonds, so a formally empty shell has one too.", "What a shell has below the lowest energy that is counted, as in the 2s bands of N, O and F, is left out, so its count can be short.", "Energies are from the Fermi level, and states are counted down to −12 eV, or −17 for As 4s. A shell may have gaps between its marks, so its centre is a mean and needn't be a level. Weight in a distant band can pull a mark far out, and the centre too.", "Densities of states are of both spins, and are converged to about 5%, except beside narrow peaks and in dips. Those at the Fermi level are averaged over about 0.1 eV, so beside a steep edge they take in its tail.", "The rest of the states lies in shells that aren't named, such as most elements' outer s, or in no orbital, as between the atoms. Most metals' empty p shells aren't projected on, so their neighbours' counts and shares take in part of that weight.", "These states are calculated without spin–orbit coupling, which would split Au 5d."], "caution": "The crystal's structure or ground state is in some doubt; see the notes after the results.", "structure": {"cell": {"a": 4.976, "b": 8.406, "c": 6.325, "beta": 104.47}, "sites": [["Au", "4g", 0, 0.1719, 0], ["As", "4h", 0, 0.3397, 0.5], ["O", "4i", 0.4386, 0, 0.6721], ["O", "8j", 0.1333, 0.1871, 0.3377]], "relaxed_in": "r²SCAN", "starting_structure": "a calculated one from the Open Quantum Materials Database"}, "values": {"filled_shells": {"Au 5d": {"electrons_per_atom": 9.5, "centre_eV": -3.45, "lower_mark_eV": -5.6, "upper_mark_eV": -1.8}, "As 4s": {"electrons_per_atom": 0.7, "centre_eV": -12.32, "lower_mark_eV": -14.0, "upper_mark_eV": -8.5}, "As 4p": {"electrons_per_atom": 1.2, "centre_eV": -8.13, "lower_mark_eV": -9.5, "upper_mark_eV": -5.2}, "O 2p": {"electrons_per_atom": 4.8, "centre_eV": -5.46, "lower_mark_eV": -9.0, "upper_mark_eV": -2.9}}, "states_at_the_fermi_level_per_eV_per_atom": 0.03, "mean_states_per_eV_per_atom_in_ranges_from_the_fermi_level": {"−1.5 to 0 eV": 0.12, "−0.3 to 0 eV": 0.057, "0 to 0.3 eV": 0.027, "0 to 1.5 eV": 0.059}, "shares_at_the_fermi_level_percent": {"Au 5d": 51, "O 2p": 24, "As 4s": 6, "As 4p": 1, "the rest": 18}, "states_at_the_fermi_level_per_eV_per_atom_of_its_element": {"Au 5d": 0.076, "As 4s": 0.008, "As 4p": 0.001, "O 2p": 0.012}}, "ground_state": {"method": "r²SCAN", "program": "our DFT code", "energy_above_hull_meV_per_atom": 57, "magnetic_order": "none"}, "notes_on_the_results": {"notes": ["Within 1.5 eV of the Fermi level the density of states, per eV and atom and averaged over about 0.1 eV, is highest (0.17) at −1.20 eV. Within 1.5 eV of the Fermi level it is lowest (0.023) at +0.05 eV.", "The remaining notes are on the crystal's structure and ground state.", "The ground state's bands, in r²SCAN, touch or overlap only slightly, and that functional can close a real gap."]}, "run_times": {"this_property": ["Our DFT code, r²SCAN single point with density of states (10 atoms, 486 k-points, 2,816-point k-mesh for the density of states): 31 s on 16 vCPUs (AMD EPYC)."]}}